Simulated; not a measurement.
{"formula": "GeO", "space_group": "I4/m", "property": "relaxed structure and formation energy", "method": {"name": "r²SCAN+rVV10", "program": "dft", "known_error": "On crystals of molecules or chains in our tests, it missed measured formation enthalpies by 0.07 eV per atom and volumes by 3% on average. Its competing phases and elements may have used any of our builds. Put on one zero, their energies agreed within 0.13 meV per atom in nine of ten, but about one magnetic run in fifty ended in another state."}, "notes": ["The hull is built from a list of measured and predicted phases of these elements, in the same method. Most of those were relaxed by a learned potential and then loosely by DFT, which in a few left the potential's cell as it was.", "The formation energy is relative to diamond Ge and O₂ molecules.", "The gap in r²SCAN+rVV10 is typically 20 to 30% too narrow, by our tests."], "caution": "Some of these results are doubtful; see the notes after them.", "values": {"formation_energy_eV_per_atom": -1.185, "energy_above_hull_meV_per_atom": 242, "cohesive_energy_eV_per_atom": 4.64, "band_gap_eV": 1.78, "gap_is_direct": false, "least_direct_gap_eV": 2.04, "density_g_per_cm3": 4.33, "volume_Å3_per_atom": 16.98, "magnetic_order": "none", "dimensions_of_bonding": 1, "is_polar": false, "nearest_neighbours_Å": {"Ge–O": 1.93}, "neighbours": {"Ge": "3 O (1 at 1.93 and 2 at 1.94 Å) [GeO₃ trigonal pyramid]", "O": "3 Ge (1 at 1.93 and 2 at 1.94 Å)"}, "shortest_distances_of_other_pairs_Å": {"Ge–Ge": 2.93}, "lowest_mixture_of_other_formulas": [{"formula": "GeO2", "space_group": "P4_2/mnm", "share_of_atoms": 0.75, "formation_energy_eV_per_atom": -1.903, "structure_is_from": "the Materials Project"}, {"formula": "Ge", "share_of_atoms": 0.25}], "energy_above_that_mixture_meV_per_atom": 242}, "measured": ["Measured on GeO (amorphous): formation enthalpy -60.8 kcal/mol (Knudsen mass spectrometry).", "Measured on GeO (phase not stated): formation enthalpy -248.9 kJ/mol (anhydrous black form).", "Measured on GeO (phase not stated): formation enthalpy -261.9 kJ/mol (298 K)."], "structure": {"cell": {"a": 9.623, "c": 2.933}, "sites": [["Ge", "8h", 0.0499, 0.2706, 0], ["O", "8h", 0.123, 0.6274, 0]], "relaxed_in": "r²SCAN+rVV10", "before_relaxation": {"source": "a calculated one from the Alexandria database", "space_group": "I4/m", "cell": {"a": 10.273, "c": 3.002}, "sites": [["Ge", "8h", 0.0406, 0.2806, 0], ["O", "8h", 0.1226, 0.6193, 0]]}}, "notes_on_the_results": {"notes": ["DFT reaches this structure both by itself and after a learned potential has taken the relaxation's first steps. No distortion of lower symmetry was looked for, except any that an order of spins or orbitals brings, so the crystal may be unstable against one.", "In a separate calculation of its elastic constants at 0 K, a strain lowered the structure's energy, so it came out mechanically unstable. These values are for it undistorted.", "Through its 3 O, Ge shares corners with 6 Ge (Ge–O–Ge 98 to 131°).", "The strongest bonds, judged by their lengths, form chains, and the shortest contact between those is Ge–O at 3.41 Å.", "Another structure of this formula, one built by analogy with a form of PbO, in space group Pca2_1, whose strongest bonds, judged by their lengths, form layers, lies 72 meV per atom below the crystal. That structure has a formation energy of −1.257 eV per atom and 15.8 Å³ per atom, and is listed with 8 atoms in its primitive cell. On its own mesh of k-points, that structure's gap is 2.2 eV in r²SCAN+rVV10.", "No moments survive from a start with parallel spins.", "The band gap is indirect, from a point near k = (0, 0, 0.41) to the zone-boundary point k = (0.5, 0, 0.5). The least direct gap lies at a point near k = (0.2, 0, 0.47). Here k is in the reciprocal axes of the conventional cell."]}, "run_times": {"relaxation_and_ground_state": ["The learned potential PET-MAD, first guess at the structure, which DFT may not use (8 atoms): 10 s on 4 vCPUs (Intel Xeon).", "r²SCAN+rVV10 single point, 2 runs (8 atoms, 81 k-points, spin-polarised): 7 to 8 s each on 4 vCPUs (AMD EPYC).", "r²SCAN+rVV10 relaxation, 3 runs (8 atoms): from 9 s (40 k-points, 5 steps) to 12 s (40 k-points, 6 steps) on 4 vCPUs (AMD EPYC), summing to 32 s.", "r²SCAN+rVV10 relaxation (8 atoms, 324 k-points, 2 steps): 8 s on 16 vCPUs (AMD EPYC).", "r²SCAN+rVV10 single point with band energies, 3 runs (8 atoms, 81 k-points): from 7 s (bands at 17 k-points) to 11 s (bands at 83 k-points) on 4 vCPUs (AMD EPYC), summing to 27 s.", "Together these used 7.7 vCPU-minutes."]}}